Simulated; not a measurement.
{"formula": "LaRh2Sn", "space_group": "Pmmn", "property": "Bader charges", "method": {"name": "r²SCAN, with Bader's analysis of the density", "program": "our DFT code", "known_error": "In our tests on over 100 crystals, our DFT code's and VASP's mean charges of an element differed by 0.01 e in the median, and by about 0.3 e at most, in perchlorates, where our DFT code's match a calculation with all the electrons."}, "notes": ["A Bader charge is not an oxidation state: in a salt it's usually smaller, and in an alloy it also counts how the atoms share the space.", "Our own script averages the atoms' charges, and gives any maximum of the density on a bond between two like atoms of a non-metal or metalloid to those atoms.", "Electrons between the atoms, as in an electride, count as an atom's unless the density has a maximum there.", "The values leave out spin–orbit coupling."], "values": {"mean_charges_e": {"La": 1.55, "Rh": -0.86, "Sn": 0.17}, "mean_basin_volumes_Å3": {"La": 21.9, "Rh": 21.5, "Sn": 21.8}}, "structure": {"origin_choice": 2, "cell": {"a": 4.534, "b": 6.851, "c": 5.578}, "sites": [["La", "2a", 0.25, 0.25, 0.1769], ["Rh", "4e", 0.25, 0.0461, 0.6502], ["Sn", "2b", 0.25, 0.75, 0.3259]], "relaxed_in": "r²SCAN", "starting_structure": "a calculated one from the Alexandria database"}, "ground_state": {"method": "r²SCAN", "program": "our DFT code", "energy_above_hull_meV_per_atom": 50, "magnetic_order": "none"}, "notes_on_the_results": {"notes": ["The remaining notes are on the crystal's structure and ground state.", "Another structure of this formula, one from Alexandria in space group P6_3/mmc, lies 11 meV per atom below the crystal."]}, "run_times": {"this_property": ["Our DFT code, r²SCAN single point with Bader charges (8 atoms, 540 k-points): 23 s on 4 vCPUs (AMD EPYC)."]}}